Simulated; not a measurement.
{"formula": "TaFeRu2", "space_group": "Fm-3m", "property": "magnetic ground state among collinear orders", "method": {"name": "r²SCAN", "program": "dft", "known_error": "On metals of V to Ni other than oxides and halides in our tests, it told rightly whether a magnet has a net moment or is an antiferromagnet in 82 of 96, made strong magnets' net moments 14% too large on average, and gave moments to 13 of 22 that have no magnetic order. Its competing phases and elements may have used any of our builds. Put on one zero, their energies agreed within 0.13 meV per atom in nine of ten, but about one magnetic run in fifty ended in another state."}, "notes": ["The moments are spins alone, and a site's is that within a sphere whose radius is about 0.4 of its atom's shortest bond.", "The values with spin–orbit coupling rest on a further run, with no atom moved and the spins started along c. All the others leave it out.", "Moments that are too large can reverse the polarisation's sign, as they do in iron.", "In our tests r²SCAN made most magnetic metals' net moments too large, a few by over half. A weak moment can be several times too large, and even a large one may not be real.", "The magnetic orders were compared without spin–orbit coupling, which is strong on Ru, and can change which is lowest."], "caution": "Some of these results are doubtful; see the notes after them.", "structure": {"cell": {"a": 6.149}, "sites": [["Ta", "4a", 0, 0, 0], ["Fe", "4b", 0.5, 0.5, 0.5], ["Ru", "8c", 0.25, 0.25, 0.25]], "relaxed_in": "r²SCAN", "starting_structure": "a calculated one from the Open Quantum Materials Database"}, "values": {"magnetic_order": "ferromagnetic", "kind_of_order_is_decided_in_this_method": true, "net_moment_μB_per_formula_unit": 4.76, "magnetisation_T": 0.95, "site_moments_μB": {"Ta": -0.03, "Fe": 3.48, "Ru": 0.7}, "spin_polarisation_at_fermi_level_percent": -18, "with_spin_orbit": {"sizes_of_spin_moments_μB": {"Fe": 3.48, "Ru": 0.7}, "net_spin_moment_μB_per_formula_unit": 4.75}, "without_it_on_the_same_k_points": {"sizes_of_spin_moments_μB": {"Fe": 3.48, "Ru": 0.7}, "net_spin_moment_μB_per_formula_unit": 4.75}, "list_of_orders": [{"order": "parallel spins", "energy_meV_per_magnetic_atom": 0}, {"order": "spins opposed in 1/4 of the Fe–Fe pairs at 4.35 Å and half at 6.15 Å", "energy_meV_per_magnetic_atom": 73}, {"order": "spins opposed in half of the Fe–Fe pairs at 4.35 Å and all at 6.15 Å", "energy_meV_per_magnetic_atom": 171}, {"order": "spins opposed in 2/3 of the Fe–Fe pairs at 4.35 Å and none at 6.15 Å", "energy_meV_per_magnetic_atom": 173}]}, "ground_state": {"method": "r²SCAN", "program": "dft", "energy_above_hull_meV_per_atom": 0}, "notes_on_the_results": {"notes": ["By their coarse meshes of k-points, the list's energies can be several meV off.", "The polarisation is averaged over about 0.1 eV, and is negative since it favours the minority spin.", "This is the lowest state found from seven collinear starts. The list's distances and energies, per Fe, are from rougher runs with fewer k-points, on the structure relaxed from parallel spins. With the two compared states relaxed and with the full k-points, the best other state of short period (spins opposed in half of the pairs at 4.35 Å and all at 6.15 Å) lies 167 meV per Fe higher. An order that turns over less often, as with two layers up and two down, or unevenly, as with one spin in four, lies closer to parallel spins, at +70 meV per Fe with the full k-points, but isn't counted as the best other state. The list leaves out further states, from +189 up."]}}